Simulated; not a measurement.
{"material": "amorphous Al₀.₅Zr₀.₅O₁.₂₇N₀.₃₂ on monolayer MoSe₂", "family": "amorphous insulators on monolayer channels", "design": {"channel": "MoSe2", "host": "Zr", "guest": "Al", "share": 0.5, "nitrogen": 0.2}, "what": "one periodic stack of amorphous Al₀.₅Zr₀.₅O₁.₂₇N₀.₃₂ and monolayer MoSe₂, with two interfaces", "formula": "Al26Mo12Zr26H8N18O68Se24", "method": "A stack is periodic, with one perfect trigonal prismatic sheet of 12 formula units between the two faces of a film of the insulator. The film was melted and quenched alone by the learned potential PET-MAD, with every mass set to 25 u, and four hydrogens on each face, which extra anions balance (two H₂O in an oxide). Restraints kept it within 21 Å, the anions apart, and each hydrogen on an anion near its face. That potential, with D3's dispersion, laid the sheet on the film and set the stack's height. Then r²SCAN+rVV10 relaxed its atoms for up to about eight steps at Γ, and r²SCAN at one other k-point lined up the sheet and the film's middle by the potentials at their atoms. The insulator's edges are medians over 6 cells of the glass alone, which PET-MAD quenched and r²SCAN relaxed. They are from PBE0 with 1/ε∞ of exact exchange, in one snapshot of PET-MAD's zero-point and 300 K vibrations. The sheet is cut from the 2H crystal, as r²SCAN+rVV10 relaxes that. Its edges are the free sheet's in HSE06, each moved as spin–orbit coupling moves r²SCAN's. The code is our DFT code, but for the crystal, the spin–orbit shifts and the glass's ε∞, which are VASP's.", "check_against_measurements": {"summary": "This method failed its check, against 20 barriers for holes by photoemission on MoS₂ and WS₂ of one or more layers. A change of insulator was 1.31 eV off (root mean square), where 0.5 was allowed and predicting no change gives 1.28. The values were 1.0 eV off, and the worst, one each of TiO₂ and ZnO, 2.5 eV. Three changes of channel on silica were 0.95 eV off, against 0.57. Six conduction edges by internal photoemission were from 0.4 eV too low to 1.4 eV too high. These figures are from before hydrogen was tethered to the anions in the melt. The channel's gap, which the barrier for electrons subtracts, is unchecked, as are the density, the permittivity and the bonds.", "properties": {}}, "caveats": ["The barriers rest on the dipoles of the film's faces, which the potential and the assumed amount of hydrogen set, and the standard errors leave that out. The potential feels no long-range field, and nothing keeps a film unpolarised. So a stack's barriers are for the film's middle, between faces whose own can differ by 2 eV. An insulator that is grown on a sheet may meet it quite differently, and its screening of the sheet's gap isn't included.", "A stack has a gap if r²SCAN gives it over 0.3 eV at its one k-point. The others are averaged in, and the mean is unsound if they are the majority.", "By our own rule, a cell is partly crystallised if its cations' strongest Bragg peak is over half a perfect crystal's. Glassy ones have 0.15 to 0.4 of it, and some lie between.", "The hybrid's gaps of these glasses can miss those of real films by about 2 eV either way. Silica's is 9.9 eV against a measured 8.9 (Afanas'ev and Stesmans, 2000).", "The quick quench leaves defects in some films, such as molecules of water, or silicon with under four anions."], "this_stack": {"electron_barrier_ev": 1.077, "hole_barrier_ev": 2.047, "r2scan_gap_at_one_k_point_ev": 1.993}, "mean_of_all_stacks": {"electron_barrier_ev": 1.454, "hole_barrier_ev": 1.669, "percent_with_a_gap": 100.0}, "partly_crystallised": false, "strongest_bragg_peak_of_the_cations": 0.179, "closest_pair_across_without_hydrogen": {"atoms": "Se–O", "angstrom": 3.03}, "hydrogens_on_no_anion": 0, "oxygens_with_two_or_more_hydrogens": 0, "quench_ps": 14.1, "structure_from_learned_potential": {"lattice_angstrom": [[11.46, 0.0, 0.0], [-5.73, 9.924, 0.0], [0.0, 0.0, 26.021]], "sites_fractional": [["Mo", 0.144, 0.6377, 0.0654], ["Se", 0.8128, 0.3069, 0.0009], ["Se", 0.8123, 0.3065, 0.1282], ["Mo", 0.3126, 0.9736, 0.0642], ["Se", 0.9789, 0.6385, 0.0009], ["Se", 0.978, 0.64, 0.1287], ["Mo", 0.1462, 0.1408, 0.0643], ["Se", 0.8115, 0.8057, 0.0003], ["Se", 0.8098, 0.8043, 0.1265], ["Mo", 0.3118, 0.4722, 0.0648], ["Se", 0.9792, 0.1401, 0.0007], ["Se", 0.9787, 0.139, 0.1279], ["Mo", 0.4791, 0.8052, 0.0642], ["Se", 0.1452, 0.4726, 0.0014], ["Se", 0.1451, 0.4719, 0.1287], ["Mo", 0.4785, 0.3066, 0.0645], ["Se", 0.1456, 0.9728, 0.0006], ["Se", 0.1441, 0.9728, 0.127], ["Mo", 0.6437, 0.6381, 0.0637], ["Se", 0.3125, 0.3068, 0.0008], ["Se", 0.3122, 0.3063, 0.1284], ["Mo", 0.8123, 0.9729, 0.064], ["Se", 0.4772, 0.6383, 0.0005], ["Se", 0.4787, 0.6393, 0.1281], ["Mo", 0.6462, 0.1406, 0.0643], ["Se", 0.3103, 0.8033, 0.002], ["Se", 0.3128, 0.8067, 0.127], ["Mo", 0.812, 0.4729, 0.0647], ["Se", 0.4796, 0.1404, 0.0008], ["Se", 0.4795, 0.1406, 0.1277], ["Mo", 0.9778, 0.8051, 0.064], ["Se", 0.6454, 0.4718, 0.0007], ["Se", 0.6449, 0.4735, 0.1279], ["Mo", 0.9789, 0.3059, 0.0648], ["Se", 0.6451, 0.9729, 0.0004], ["Se", 0.6457, 0.9733, 0.1275], ["O", 0.766, 0.3257, 0.6598], ["O", 0.931, 0.5743, 0.6808], ["O", 0.1123, 0.3019, 0.7859], ["O", 0.191, 0.3858, 0.2833], ["Al", 0.0625, 0.4671, 0.5476], ["Zr", 0.8221, 0.9294, 0.2895], ["N", 0.1694, 0.5158, 0.7002], ["O", 0.4042, 0.9327, 0.8984], ["O", 0.7604, 0.8016, 0.4419], ["O", 0.9581, 0.6139, 0.4902], ["O", 0.9583, 0.0004, 0.739], ["Zr", 0.8768, 0.716, 0.4461], ["N", 0.5337, 0.4194, 0.789], ["O", 0.3702, 0.2061, 0.2618], ["O", 0.8208, 0.4372, 0.3499], ["O", 0.6883, 0.7566, 0.7668], ["O", 0.5258, 0.9146, 0.8078], ["Al", 0.2257, 0.4215, 0.7459], ["Zr", 0.4154, 0.6712, 0.5195], ["N", 0.4376, 0.911, 0.2903], ["O", 0.8331, 0.6519, 0.2851], ["Zr", 0.3104, 0.5695, 0.3981], ["O", 0.3684, 0.5709, 0.7717], ["O", 0.1928, 0.861, 0.4909], ["O", 0.4887, 0.5256, 0.2726], ["Zr", 0.2106, 0.2546, 0.4266], ["O", 0.3788, 0.5021, 0.5532], ["Zr", 0.6227, 0.0725, 0.4182], ["Al", 0.2796, 0.8146, 0.253], ["Al", 0.6303, 0.8085, 0.4053], ["Al", 0.5334, 0.7924, 0.6495], ["O", 0.8408, 0.0164, 0.5265], ["Al", 0.3717, 0.8907, 0.8356], ["Al", 0.3556, 0.8453, 0.6027], ["Zr", 0.7109, 0.7139, 0.6068], ["Zr", 0.6509, 0.5934, 0.3163], ["O", 0.9943, 0.1423, 0.44], ["O", 0.0121, 0.4862, 0.2875], ["Al", 0.0588, 0.2418, 0.315], ["N", 0.1099, 0.3854, 0.599], ["Zr", 0.2847, 0.6911, 0.7372], ["O", 0.7338, 0.987, 0.4265], ["N", 0.5541, 0.1405, 0.7428], ["O", 0.6024, 0.7775, 0.5545], ["N", 0.5887, 0.4169, 0.6926], ["N", 0.1737, 0.1922, 0.3463], ["Al", 0.362, 0.0307, 0.7361], ["O", 0.8686, 0.9784, 0.8268], ["O", 0.72, 0.3552, 0.5341], ["O", 0.1577, 0.78, 0.3051], ["Zr", 0.9665, 0.6281, 0.3238], ["O", 0.6366, 0.0929, 0.5036], ["O", 0.9214, 0.9024, 0.2337], ["O", 0.375, 0.4302, 0.3819], ["Al", 0.7753, 0.2651, 0.5023], ["N", 0.9269, 0.2226, 0.6949], ["Zr", 0.3061, 0.4853, 0.6272], ["Zr", 0.5707, 0.4954, 0.448], ["O", 0.7156, 0.5865, 0.3928], ["O", 0.6263, 0.856, 0.2509], ["N", 0.53, 0.9594, 0.6293], ["Al", 0.6524, 0.3457, 0.3728], ["O", 0.907, 0.819, 0.6471], ["Al", 0.8721, 0.8614, 0.7812], ["Zr", 0.3296, 0.8535, 0.3631], ["Al", 0.1555, 0.0003, 0.4928], ["O", 0.3837, 0.3555, 0.4733], ["Al", 0.1344, 0.6907, 0.4758], ["O", 0.2313, 0.737, 0.8084], ["O", 0.5217, 0.8777, 0.3779], ["O", 0.9431, 0.9368, 0.3441], ["O", 0.0092, 0.7502, 0.3881], ["Al", 0.4072, 0.3099, 0.6741], ["N", 0.719, 0.0201, 0.7351], ["O", 0.0417, 0.1014, 0.6186], ["O", 0.349, 0.3133, 0.6141], ["O", 0.2187, 0.6916, 0.4179], ["O", 0.3325, 0.4018, 0.7006], ["Zr", 0.1377, 0.0012, 0.356], ["O", 0.4164, 0.8644, 0.5361], ["O", 0.3272, 0.0294, 0.3428], ["O", 0.3451, 0.0898, 0.5249], ["O", 0.9783, 0.9007, 0.4834], ["O", 0.3626, 0.6932, 0.6174], ["Al", 0.8693, 0.9756, 0.4625], ["O", 0.1961, 0.0635, 0.4283], ["N", 0.9024, 0.1456, 0.2742], ["Al", 0.5096, 0.7976, 0.3071], ["O", 0.1971, 0.6034, 0.5146], ["N", 0.4804, 0.6642, 0.4471], ["O", 0.6727, 0.2257, 0.256], ["Al", 0.5414, 0.2953, 0.7475], ["O", 0.1925, 0.8191, 0.609], ["Zr", 0.9229, 0.1622, 0.7754], ["O", 0.9604, 0.5091, 0.5832], ["N", 0.5532, 0.6325, 0.6535], ["O", 0.7606, 0.5633, 0.6021], ["O", 0.2382, 0.6598, 0.2277], ["N", 0.9716, 0.7785, 0.7881], ["N", 0.6517, 0.7713, 0.3359], ["Zr", 0.9831, 0.404, 0.6576], ["Zr", 0.5352, 0.5594, 0.7373], ["O", 0.7206, 0.584, 0.5015], ["Al", 0.6455, 0.089, 0.7853], ["Zr", 0.6915, 0.127, 0.6741], ["O", 0.3578, 0.1735, 0.7145], ["Zr", 0.0516, 0.7686, 0.6617], ["Al", 0.8279, 0.5235, 0.5439], ["Al", 0.1489, 0.8305, 0.7829], ["O", 0.1446, 0.3983, 0.4276], ["Zr", 0.6597, 0.9845, 0.5618], ["O", 0.3136, 0.9705, 0.2251], ["N", 0.1572, 0.1654, 0.5184], ["Al", 0.6085, 0.8572, 0.7619], ["Al", 0.9639, 0.2777, 0.4264], ["O", 0.7951, 0.1959, 0.8161], ["Zr", 0.3463, 0.2627, 0.5403], ["N", 0.3288, 0.654, 0.328], ["O", 0.7192, 0.8918, 0.6371], ["Al", 0.3724, 0.9653, 0.4972], ["O", 0.9535, 0.2713, 0.3577], ["Al", 0.7515, 0.4715, 0.6596], ["O", 0.5908, 0.3374, 0.4339], ["Zr", 0.3622, 0.3459, 0.3024], ["O", 0.3025, 0.9834, 0.8027], ["O", 0.9555, 0.3173, 0.5104], ["N", 0.2216, 0.8478, 0.716], ["Zr", 0.4752, 0.1129, 0.2816], ["Zr", 0.8316, 0.2952, 0.3013], ["O", 0.6302, 0.1817, 0.3528], ["Al", 0.1959, 0.5445, 0.2777], ["O", 0.5532, 0.3786, 0.3301], ["O", 0.8005, 0.2591, 0.4354], ["Zr", 0.9011, 0.0265, 0.6696], ["Zr", 0.0079, 0.1819, 0.5581], ["O", 0.48, 0.7817, 0.7149], ["O", 0.4228, 0.9836, 0.4337], ["O", 0.8044, 0.141, 0.6025], ["H", 0.6084, 0.8985, 0.2224], ["H", 0.2568, 0.9991, 0.2087], ["H", 0.9165, 0.8162, 0.231], ["H", 0.9143, 0.1472, 0.235], ["H", 0.9171, 0.6806, 0.7997], ["H", 0.8327, 0.9649, 0.8609], ["H", 0.4961, 0.4082, 0.825], ["H", 0.3554, 0.9678, 0.9163]]}, "structure_after_r2scan": {"lattice_angstrom": [[11.46, 0.0, 0.0], [-5.73, 9.924, 0.0], [0.0, 0.0, 26.021]], "sites_fractional": [["Mo", 0.0865, 0.6326, 0.0631], ["Se", 0.7555, 0.3013, 0.9985], ["Se", 0.7547, 0.3009, 0.1263], ["Mo", 0.2553, 0.9677, 0.0614], ["Se", 0.921, 0.6338, 0.9989], ["Se", 0.9202, 0.6338, 0.127], ["Mo", 0.0882, 0.1341, 0.0625], ["Se", 0.7546, 0.8009, 0.9985], ["Se", 0.7519, 0.798, 0.1257], ["Mo", 0.2541, 0.4676, 0.0628], ["Se", 0.921, 0.1336, 0.9988], ["Se", 0.9216, 0.1338, 0.1266], ["Mo", 0.421, 0.8, 0.0624], ["Se", 0.0873, 0.4672, 0.9988], ["Se", 0.0873, 0.4666, 0.1271], ["Mo", 0.4214, 0.3017, 0.0617], ["Se", 0.0872, 0.9673, 0.9982], ["Se", 0.0905, 0.9678, 0.1256], ["Mo", 0.5865, 0.6331, 0.0618], ["Se", 0.2537, 0.3013, 0.9985], ["Se", 0.2551, 0.3009, 0.1264], ["Mo", 0.7546, 0.967, 0.0628], ["Se", 0.4198, 0.6335, 0.9983], ["Se", 0.4213, 0.6339, 0.1267], ["Mo", 0.589, 0.1346, 0.0621], ["Se", 0.2523, 0.7972, 0.999], ["Se", 0.2541, 0.8012, 0.1253], ["Mo", 0.7541, 0.4673, 0.0625], ["Se", 0.4227, 0.1352, 0.9979], ["Se", 0.4224, 0.1361, 0.125], ["Mo", 0.9212, 0.8006, 0.0625], ["Se", 0.5883, 0.4676, 0.998], ["Se", 0.587, 0.4674, 0.1262], ["Mo", 0.9213, 0.3006, 0.0626], ["Se", 0.5889, 0.9668, 0.9989], ["Se", 0.5875, 0.9676, 0.1264], ["O", 0.7826, 0.3263, 0.6622], ["O", 0.9462, 0.5778, 0.6823], ["O", 0.1313, 0.3003, 0.7862], ["O", 0.2018, 0.3937, 0.2826], ["Al", 0.0781, 0.4694, 0.5495], ["Zr", 0.8437, 0.9275, 0.288], ["N", 0.184, 0.5152, 0.7022], ["O", 0.4169, 0.9306, 0.8997], ["O", 0.7799, 0.806, 0.4369], ["O", 0.9704, 0.6151, 0.4951], ["O", 0.9742, 0.0001, 0.7402], ["Zr", 0.8826, 0.7078, 0.4473], ["N", 0.5515, 0.418, 0.7889], ["O", 0.3275, 0.1683, 0.2817], ["O", 0.8253, 0.4413, 0.3458], ["O", 0.7037, 0.7557, 0.7678], ["O", 0.5457, 0.917, 0.8098], ["Al", 0.2432, 0.4218, 0.7464], ["Zr", 0.4271, 0.6737, 0.5186], ["N", 0.4539, 0.9177, 0.289], ["O", 0.8439, 0.6586, 0.2839], ["Zr", 0.3256, 0.5701, 0.3972], ["O", 0.3869, 0.5709, 0.7714], ["O", 0.2057, 0.8611, 0.4888], ["O", 0.5004, 0.5265, 0.2718], ["Zr", 0.2138, 0.2501, 0.4298], ["O", 0.39, 0.5065, 0.5534], ["Zr", 0.6391, 0.0776, 0.4193], ["Al", 0.2928, 0.8243, 0.2539], ["Al", 0.6459, 0.813, 0.4043], ["Al", 0.5481, 0.7944, 0.6514], ["O", 0.8542, 0.0115, 0.5281], ["Al", 0.3897, 0.8911, 0.8366], ["Al", 0.3701, 0.8462, 0.6048], ["Zr", 0.7234, 0.7147, 0.6073], ["Zr", 0.6627, 0.5935, 0.3149], ["O", 0.0009, 0.1439, 0.4409], ["O", 0.0268, 0.4945, 0.2888], ["Al", 0.067, 0.2534, 0.3151], ["N", 0.1264, 0.386, 0.6002], ["Zr", 0.2999, 0.6923, 0.7375], ["O", 0.7443, 0.9876, 0.43], ["N", 0.5728, 0.1401, 0.7433], ["O", 0.6127, 0.777, 0.5557], ["N", 0.6046, 0.4172, 0.6922], ["N", 0.1814, 0.2131, 0.3499], ["Al", 0.3805, 0.0311, 0.7368], ["O", 0.8835, 0.9759, 0.8281], ["O", 0.7328, 0.3579, 0.5356], ["O", 0.1774, 0.7921, 0.3088], ["Zr", 0.9806, 0.6353, 0.3228], ["O", 0.6553, 0.0969, 0.5057], ["O", 0.9139, 0.8982, 0.2239], ["O", 0.3999, 0.4375, 0.3822], ["Al", 0.7903, 0.2688, 0.5044], ["N", 0.9433, 0.2213, 0.6958], ["Zr", 0.323, 0.4861, 0.6276], ["Zr", 0.5754, 0.4922, 0.4471], ["O", 0.7175, 0.5801, 0.3916], ["O", 0.6469, 0.8672, 0.2506], ["N", 0.5451, 0.961, 0.6312], ["Al", 0.6605, 0.3482, 0.3715], ["O", 0.9205, 0.8219, 0.6493], ["Al", 0.8883, 0.8606, 0.7824], ["Zr", 0.3462, 0.8522, 0.366], ["Al", 0.167, 0.9979, 0.4875], ["O", 0.39, 0.3559, 0.4746], ["Al", 0.1426, 0.6891, 0.4745], ["O", 0.2497, 0.738, 0.8091], ["O", 0.5443, 0.8862, 0.3745], ["O", 0.9916, 0.931, 0.3303], ["O", 0.0095, 0.7052, 0.3949], ["Al", 0.4236, 0.3103, 0.6739], ["N", 0.7367, 0.0194, 0.7364], ["O", 0.0563, 0.1029, 0.6193], ["O", 0.3679, 0.3163, 0.6135], ["O", 0.2401, 0.6927, 0.4198], ["O", 0.3479, 0.4006, 0.7005], ["Zr", 0.1886, 0.0421, 0.3417], ["O", 0.4305, 0.866, 0.5385], ["O", 0.3654, 0.0353, 0.3526], ["O", 0.3603, 0.091, 0.523], ["O", 0.9905, 0.898, 0.4815], ["O", 0.3762, 0.6949, 0.621], ["Al", 0.8823, 0.9741, 0.4634], ["O", 0.2084, 0.066, 0.4229], ["N", 0.912, 0.145, 0.2762], ["Al", 0.5302, 0.8076, 0.306], ["O", 0.2087, 0.6062, 0.5158], ["N", 0.4962, 0.6682, 0.4464], ["O", 0.6785, 0.2247, 0.2564], ["Al", 0.5593, 0.2951, 0.7468], ["O", 0.2066, 0.8201, 0.6102], ["Zr", 0.9421, 0.1621, 0.7766], ["O", 0.9731, 0.5052, 0.5864], ["N", 0.5673, 0.6334, 0.6547], ["O", 0.7781, 0.5674, 0.6031], ["O", 0.2481, 0.6696, 0.2283], ["N", 0.9901, 0.7797, 0.7881], ["N", 0.673, 0.7771, 0.3347], ["Zr", 0.9994, 0.4034, 0.6593], ["Zr", 0.5509, 0.5585, 0.738], ["O", 0.7281, 0.584, 0.5003], ["Al", 0.6648, 0.0902, 0.7864], ["Zr", 0.7076, 0.1262, 0.6755], ["O", 0.3772, 0.1739, 0.7143], ["Zr", 0.0664, 0.7709, 0.6631], ["Al", 0.8449, 0.5246, 0.5465], ["Al", 0.1679, 0.8323, 0.7841], ["O", 0.157, 0.4011, 0.4285], ["Zr", 0.6734, 0.9847, 0.5625], ["O", 0.3219, 0.9805, 0.2277], ["N", 0.166, 0.1599, 0.5167], ["Al", 0.6247, 0.857, 0.7636], ["Al", 0.9758, 0.283, 0.4267], ["O", 0.8152, 0.1979, 0.8161], ["Zr", 0.3555, 0.258, 0.5402], ["N", 0.3477, 0.6597, 0.328], ["O", 0.7328, 0.8928, 0.6378], ["Al", 0.3831, 0.9618, 0.4986], ["O", 0.962, 0.2799, 0.3584], ["Al", 0.769, 0.4727, 0.6602], ["O", 0.5945, 0.3332, 0.4323], ["Zr", 0.3683, 0.3534, 0.306], ["O", 0.3227, 0.9849, 0.803], ["O", 0.9693, 0.3188, 0.5127], ["N", 0.2386, 0.8481, 0.7168], ["Zr", 0.4876, 0.1119, 0.2865], ["Zr", 0.839, 0.2988, 0.3012], ["O", 0.6493, 0.1864, 0.3531], ["Al", 0.21, 0.5536, 0.2776], ["O", 0.5583, 0.3672, 0.3252], ["O", 0.8141, 0.266, 0.4372], ["Zr", 0.9161, 0.0227, 0.6705], ["Zr", 0.019, 0.1803, 0.5589], ["O", 0.4964, 0.786, 0.7167], ["O", 0.4429, 0.9734, 0.4375], ["O", 0.8197, 0.1404, 0.6036], ["H", 0.6312, 0.9148, 0.2233], ["H", 0.261, 0.0124, 0.219], ["H", 0.9132, 0.8153, 0.2166], ["H", 0.9181, 0.142, 0.2368], ["H", 0.9361, 0.6812, 0.799], ["H", 0.8522, 0.964, 0.863], ["H", 0.5186, 0.4092, 0.8257], ["H", 0.3737, 0.9734, 0.9165]]}, "definitions": "The barrier for holes is the channel's valence edge less the insulator's, and that for electrons is the insulator's conduction edge less the channel's. By our own rule, the glass's valence edge passes over one filled level for every 20 anions, which in oxides usually puts it 0.2 to 0.7 eV under the highest, and with nitrogen can put it further. Its conduction edge passes over up to as many empty levels that are spread over fewer than ten atoms.", "run_times": ["r²SCAN and HSE06 on the channel in our DFT code, 2 runs (3 to 12 atoms): 10 to 58 s each on 16 vCPUs (AMD EPYC).", "melt, quench and vibrations of the glass with PET-MAD, 6 runs (114 atoms): 2,313 to 2,635 s each on 4 vCPUs (AMD EPYC).", "r²SCAN relaxation of the glass in our DFT code, 6 runs (114 atoms): 119 to 658 s each on 16 vCPUs (AMD EPYC).", "levels of the glass in our DFT code, once with HSE06 and twice with dielectric-dependent PBE0, 6 runs (114 atoms): 182 to 425 s each on 16 vCPUs (AMD EPYC, Intel Xeon).", "melt and quench of the film with PET-MAD, 16 runs (146 atoms): 2,467 to 2,744 s each on 4 vCPUs (AMD EPYC).", "relaxation of the sheet on the film with PET-MAD and D3, 16 runs (182 atoms): 464 to 958 s each on 4 vCPUs (AMD EPYC).", "r²SCAN+rVV10 relaxation of the stack in our DFT code, 16 runs (182 atoms): 94 to 191 s each on 16 vCPUs (AMD EPYC, Intel Xeon)."]}